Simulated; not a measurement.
{"formula": "Zn2P2O7", "space_group": "C2/m", "property": "point defect", "of": {"defect": "Li on Zn's site"}, "method": {"name": "r²SCAN supercell at one k-point, searched from several starting structures in PBEsol, corrected for its size, and set against HSE06's band edges", "program": "VASP 6.6.1, with our DFT code for the band edges and the permittivity, and pydefect 0.10.1 for the correction", "known_error": "Twenty-four acceptors' levels were 0.26 eV from measured ones on average, and mostly too deep, and localised holes were up to 0.8 eV too deep; formation energies were 0.5 eV off for Schottky and Frenkel pairs, nearly all in halides, and a like calculation of neutral oxygen vacancies was 0.8 eV off."}, "notes": ["Charges from +1 to −1 were calculated, in a supercell of 88 atoms whose images lie 9.7 Å apart. There, at one k-point, VASP relaxed six defect structures with PBEsol, and then, with r²SCAN, the best at each charge that the defect held. A relaxation stops, often at its first step in the second functional, once it is predicted to gain under 4 meV more in the first or 8 meV in the second, and that gain is counted. One that runs out of steps may have up to 50 meV left. The size correction (after Kumagai and Oba) uses a static permittivity of 8 to 27 by axis.", "The remaining notes are on the crystal's structure and ground state.", "A real form can lie above another if it is made at high pressure or temperature. DFT can also misrank two forms, as r²SCAN puts rutile above anatase, and hcp Co above bcc.", "The gap in r²SCAN is typically 20 to 30% too narrow, by our tests."], "caution": "Some of these results are doubtful; see the notes after them.", "values": {"host_band_gap_eV": 5.93, "stable_charges": [0, -1], "further_charges_may_be_stable": true, "transition_levels": [{"charges": "0/-1", "above_valence_band_eV": 1.25, "below_conduction_band_eV": 4.69, "kind": "hole localised at the defect"}], "formation_energy_with_fermi_level_at_valence_band_top_eV": {"0": 1.45, "-1": 2.7}, "formation_energy_with_fermi_level_in_mid_gap_eV": -0.27, "growth_for_these_energies": {"favours_the_defect": "most", "chemical_potentials_from_elements_at_0_K_eV": {"Li": -3.81, "Zn": -2.86}, "in_equilibrium_with": ["O₂ gas at 1000 K and 1 bar", "solid LiZnP₃O₉", "solid LiZnPO₄ from the Materials Project"]}, "unpaired_electrons": {"0": 1, "-1": 0}, "capture_of_a_carrier": {"charge_before": 0, "captures": "electron", "zero_phonon_line_eV": 4.69, "relaxation_energy_eV": 1.68, "mean_phonon_energy_meV": 81, "huang_rhys_factor": null, "classical_barrier_to_nonradiative_capture_eV": 1.35, "emission_peak_if_radiative_eV": 3.01, "emission_width_at_300_K_eV": 0.91}}, "structure": {"cell": {"a": 6.563, "b": 8.263, "c": 4.513, "beta": 104.86}, "sites": [["Zn", "4g", 0, 0.3094, 0], ["P", "4i", 0.2157, 0, 0.4071], ["O", "2c", 0, 0, 0.5], ["O", "4i", 0.382, 0, 0.7136], ["O", "8j", 0.2224, 0.153, 0.222]], "relaxed_in": "r²SCAN", "starting_structure": "a calculated one from the Materials Project"}, "ground_state": {"method": "r²SCAN", "program": "our DFT code", "energy_above_hull_meV_per_atom": 10, "magnetic_order": "none"}, "notes_on_the_results": {"notes": ["Aligned by the mean electrostatic potential, HSE06's valence-band top lies 0.95 eV below r²SCAN's, and its conduction-band bottom 0.44 eV above r²SCAN's, whose gap is 4.54 eV with the supercell's settings. Unless it is said below, a deep level stays put while those edges move, so its depth changes by that edge's shift.", "At the level (0/−1) the hole is localised on a single O (one with 1 Li, 1 P and 1 Zn neighbours). Its energy is taken from the orbital that it empties, in the distorted cell with that orbital filled, since r²SCAN would spread it out, and moves with the valence-band top from r²SCAN to HSE06. It isn't known whether the defect can turn positive, since no starting structure put a second hole into the first one's distortion.", "At a charge of −1, it has 6 O at 2.05 to 2.44 Å, where Zn had 6 O at 2.01 to 2.31 Å. At a charge of 0 the defect has the localised hole. 72% of its orbital is on one O, with 16% on another O nearby. The first O's bond to P, of 1.50 Å, lengthens by 0.06 Å, its bond to Li, of 2.06 Å, lengthens by 0.08 Å, and its bond to Zn, of 2.14 Å, lengthens by 0.71 Å. The O moves 0.26 Å relative to those neighbours.", "At a charge of 0 the defect can capture an electron from the conduction-band bottom, which frees 4.69 eV. The atoms then move, by 5.7 amu^½ Å in mass-weighted distance, and give 1.68 eV to phonons, so the emission peaks at 3.01 eV. Of that relaxation, 0.47 eV is the correction for the cell's size, mostly for the ions' polarisation beyond it. The motion and its forces are only those within the cell. By the forces that set off that motion, the phonons' mean energy is 81 meV, and so the Huang–Rhys factor is 21. That makes the band 0.87 eV wide at half its height in the cold, and 0.91 eV at 300 K. The two states' parabolas cross 1.4 eV up, which is the classical barrier to capture without light. Any error in HSE06's gap passes into these energies. Stiff modes rule the phonons' mean energy, and far softer ones the atoms' motion, so that Huang–Rhys factor can't be trusted. In our tests in GaN, this method's emission peaks were 0.15 to 0.9 eV too low.", "By this method a hole also traps itself in the perfect crystal, by 0.65 eV, so no more than the rest of its depth binds it to the defect.", "O₂ is taken as no richer than at 1000 K and 1 bar, and all else is at 0 K. With the Fermi level less than 3.24 eV below the conduction-band bottom its energy is below zero, so it would form until it had pushed the Fermi level back.", "Only the nearest neighbours are listed, so longer bonds may be left out. HSE06 often makes so wide a gap too narrow, by a few tenths of an eV or, in the widest, by over 2 eV, so levels may lie further from one edge or both than is given, and one just inside the true gap may be missed. The edges' error also passes into the formation energies of charged states, and of those with a shallow or localised carrier.", "The remaining notes are on the crystal's structure and ground state.", "The crystal lies 10 meV per atom above another structure of this formula, one from the Materials Project in space group Pbcm."]}, "run_times": {"this_property": ["Our DFT code, r²SCAN single point (11 atoms, 80 k-points): 6 s on 4 vCPUs (Intel Xeon).", "Our DFT code, HSE06 single point with band energies (11 atoms, 48 k-points, bands at 1 k-point): 12 s on 16 vCPUs (Intel Xeon).", "Our DFT code, r²SCAN single point with band energies (11 atoms, 192 k-points, bands at 4 k-points): 8 s on 4 vCPUs (Intel Xeon).", "Our DFT code, r²SCAN DFPT Γ-point phonons, permittivity and Born charges with their ground state (11 atoms, 80 k-points): 1.7 min on 16 vCPUs (Intel Xeon).", "pydefect, finite-size charge corrections, 13 runs: 2 to 5 s each on 4 vCPUs (Intel Xeon), summing to 35 s.", "Its runs, timed or not, include those on the perfect crystal, and any on an element, but not those behind its hull of competing phases."]}}